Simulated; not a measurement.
{"formula": "Zr4Fe2N", "space_group": "Fd-3m", "property": "Bader charges", "method": {"name": "r²SCAN, with Bader's analysis of the density", "program": "our DFT code", "known_error": "In our tests on over 100 crystals, our DFT code's and VASP's mean charges of an element differed by 0.01 e in the median, and by about 0.3 e at most, in perchlorates, where our DFT code's match a calculation with all the electrons."}, "notes": ["Sites are numbered by element in the order of the structure's list, and are given only where an element's atoms differ by 0.05 e or more.", "A Bader charge is not an oxidation state: in a salt it's usually smaller, and in an alloy it also counts how the atoms share the space.", "Our own script averages the atoms' charges, and gives any maximum of the density on a bond between two like atoms of a non-metal or metalloid to those atoms.", "Electrons between the atoms, as in an electride, count as an atom's unless the density has a maximum there.", "The remaining notes are on the crystal's structure and ground state.", "r²SCAN can give a metal moments that are too large, or that the real one lacks, and can choose the wrong order."], "caution": "The crystal's structure or ground state is in some doubt; see the notes after the results.", "values": {"mean_charges_e": {"Zr": 1.17, "Fe": -1.37, "N": -1.92}, "charges_of_unlike_sites_e": {"Zr1": 0.82, "Zr2": 1.28}, "mean_basin_volumes_Å3": {"Zr": 15.7, "Fe": 20.0, "N": 12.3}}, "structure": {"origin_choice": 2, "cell": {"a": 12.255}, "sites": [["Zr", "16c", 0, 0, 0], ["Zr", "48f", 0.441, 0.125, 0.125], ["Fe", "32e", 0.2064, 0.2064, 0.2064], ["N", "16d", 0.5, 0.5, 0.5]], "relaxed_in": "r²SCAN", "starting_structure": "a calculated one from the Materials Project"}, "ground_state": {"method": "r²SCAN", "program": "our DFT code", "energy_above_hull_meV_per_atom": 55, "magnetic_order": "antiferromagnetic"}, "notes_on_the_results": {"notes": ["The remaining notes are on the crystal's structure and ground state.", "In its magnetic order, a distortion strains the crystal by up to 0.3% and shifts atoms by up to 0.03 Å, which is averaged out in the structure that is given."]}, "run_times": {"this_property": ["Our DFT code, r²SCAN single point with Bader charges (56 atoms, 96 k-points, spin-polarised): 4.9 min on 16 vCPUs (AMD EPYC)."]}}